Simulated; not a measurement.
{"formula": "Ca4Ag3Sn", "space_group": "Pmm2", "property": "Bader charges", "method": {"name": "r²SCAN, with Bader's analysis of the density", "program": "our DFT code", "known_error": "In our tests on over 100 crystals, our DFT code's and VASP's mean charges of an element differed by 0.01 e in the median, and by about 0.3 e at most, in perchlorates, where our DFT code's match a calculation with all the electrons."}, "notes": ["Sites are numbered by element in the order of the structure's list, and are given only where an element's atoms differ by 0.05 e or more.", "A Bader charge is not an oxidation state: in a salt it's usually smaller, and in an alloy it also counts how the atoms share the space.", "Our own script averages the atoms' charges, and gives any maximum of the density on a bond between two like atoms of a non-metal or metalloid to those atoms.", "Electrons between the atoms, as in an electride, count as an atom's unless the density has a maximum there.", "The values leave out spin–orbit coupling."], "caution": "The crystal's structure or ground state is in some doubt; see the notes after the results.", "structure": {"cell": {"a": 4.017, "b": 4.761, "c": 11.496}, "sites": [["Ca", "1a", 0, 0, 0], ["Ca", "1b", 0, 0.5, 0.2909], ["Ca", "1c", 0.5, 0, 0.5013], ["Ca", "1d", 0.5, 0.5, 0.7827], ["Ag", "1a", 0, 0, 0.7133], ["Ag", "1b", 0, 0.5, 0.5728], ["Ag", "1c", 0.5, 0, 0.2197], ["Sn", "1d", 0.5, 0.5, 0.0663]], "relaxed_in": "r²SCAN", "starting_structure": "a calculated one from the Alexandria database"}, "values": {"mean_charges_e": {"Ca": 1.35, "Ag": -1.3, "Sn": -1.51}, "charges_of_unlike_sites_e": {"Ag1": -1.26, "Ag2": -1.32, "Ag3": -1.32}, "mean_basin_volumes_Å3": {"Ca": 16.2, "Ag": 37.4, "Sn": 43.2}}, "ground_state": {"method": "r²SCAN", "program": "our DFT code", "energy_above_hull_meV_per_atom": 64, "magnetic_order": "none"}, "notes_on_the_results": {"notes": ["The remaining notes are on the crystal's structure and ground state.", "Another structure of this formula, one from Alexandria in space group R-3m, lies 29 meV per atom below the crystal."]}, "run_times": {"this_property": ["Our DFT code, r²SCAN single point with Bader charges (8 atoms, 378 k-points): 62 s on 4 vCPUs (Intel Xeon)."]}}